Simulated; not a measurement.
{"property": "core-level binding energies and their shifts (XPS)", "surface": "bare Si(100), with buckled dimers (p(2×2))", "species": "ZrCl4 (zirconium tetrachloride), adsorbed whole. Its Zr is bonded to 2 Si of the surface; 2 of its Cl are each bonded to 1 Si of the surface.", "structure_from": "r²SCAN+rVV10 in our DFT code relaxed it, after a search with a learned potential. It's the lowest structure found in which the adsorbate stays whole, but the search also met a lower product of a reaction. In that functional it lies at -1.82 eV from the clean slab and the free adsorbate.", "series": ["Core levels after adsorption of compounds of Zr on bare Si(100), with buckled dimers (p(2×2)), changing the ligands", "Core levels after adsorption of the compounds MCl4 on bare Si(100), with buckled dimers (p(2×2)), changing the central atom M", "Core levels after adsorption of ZrCl4 on the bare (100) faces of group IV, changing the crystal", "Core levels after adsorption of ZrCl4 on Si(100), changing how the surface is ended"], "slab": "The slab was cut from the bulk crystal, with 7 atomic layers and an H-capped back. The lowest 2 layers and their H are held. Here its cell has 56 Si, 16 H, Zr and 4 Cl in all, on 1.18 nm², which makes 0.85 of the added species per nm². The p(2×2) buckling stands in for the real face's closely related c(4×2).", "definition": "A binding energy is the energy that takes one electron out of that atom's core shell, with the other electrons relaxed and the nuclei held, as in the main line of an X-ray photoelectron spectrum (XPS). It counts from the clean face's vacuum level, with the substrate's own lines held where they are on the clean face, as spectra are aligned in practice. A measured spectrum counts from the sample's Fermi level, and so lies several eV lower, so it's the distances between the lines here, the substrate's included, that compare with one. A shift is this line less the other, so that a positive one is a higher binding energy. Its initial-state part is the change in the depth of the shell's Kohn–Sham level without a hole, and its final-state part is the rest, which is negative where the hole is better screened. Satellites, multiplets and vibrations are left out.", "method": "Plane-wave PAW DFT in VASP 6.6.1, in r²SCAN, HSE06 and PBEsol, all on that one structure, with a cutoff of 450 eV, real-space projectors, Gaussian smearing of 0.05 eV, a shifted 2×2 mesh, and the Coulomb kernel cut off across the vacuum. The PAW files are Si_GW, H, Zr_sv and Cl_GW. Each energy is the difference of two self-consistent total energies, with and without the hole (ΔSCF). The hole is spherical and has no spin, and the rest of the core is frozen. The runs have no spin. The electron leaves the slab. Our own classical correction turns the thin slab, with a hole in every cell, into a thick solid with one hole. It treats the hole as a charge in a layered dielectric (after Komsa and Pasquarello, Phys. Rev. Lett. 110, 095505, 2013), whose permittivity is the slab's own answer to a field in r²SCAN. With a hole the bands' fillings are held, with few or no empty bands, so VASP's warnings of too few bands and of their order are expected. The energy is minimised until a step gains under 3 meV, or for at most 16 steps (twice, if those still gain over 30), in PBEsol from the ground state's orbitals, and then in each other functional from the last one's. That aims at the state which grows out of the ground state, though where the hole pulls an empty level down, electrons can drift into it. HSE06 took one point of that mesh, plus r²SCAN's change from there to the whole mesh. Charges are Bader's, from critic2, and count the hole's own. They're only a rough guide to a shift, since a hole makes its atom's basin swell, and the border between two atoms of one element moves easily. So a species' gain of Bader electrons overstates what the hole draws from the slab, most of all where its atom is bonded to the surface. A bond here is a distance within about 0.4 Å of the sum of two covalent radii.", "scale": "The calculation gives only differences, so each functional is made to match one measured line of each element, which no shift depends on: Zr 3d5/2 at 178.8 eV from the Fermi level in zirconium (as given by the X-Ray Data Booklet), with HSE06 made to match r²SCAN on ZrCl4 gas instead; Cl 2p3/2 at 207.39 eV in HCl gas (as given by Beach, 1985); Si 2p3/2 at 107.1 eV in SiH4 gas (our estimate from the 107.3 eV that Ozaki et al., 2016 give for Si 2p, which we take for the doublet's centre). ", "known_errors": "Our lab check was on bare and ended faces of Si, Ge, diamond and SiC, small organic molecules on Si and Ge, and bare III–V faces. r²SCAN missed 31 measured shifts between two lines of one element in one sample by 0.12 eV on average, or 25% of their mean size (HSE06 by 0.12 eV and PBEsol by 0.14 eV), and by 0.6 at most, and had the right sign in 24 of the 25 of 0.2 eV or more. It missed 6 distances between lines of unlike elements by 0.17 eV on average, or 0.06% (HSE06 by 0.16 eV and PBEsol by 0.24 eV), and by 0.3 at most. In a change of those from one species or surface to another it missed by 0.23 eV, or 25% of the changes' mean size. That met our own marks. It had no case like this one, with such a species on this sort of substrate, so these values' errors may be larger. A transition metal's own line in a compound is less sure: r²SCAN missed 6 measured shifts of Ti, Cr, Fe and Co between gases by 0.45 eV on average, or 18% (HSE06 by 0.30 eV). The scale of Zr is set in a metallic crystal, and carries over to other materials less well. On such scales r²SCAN's binding energies of gases were off from measurements by -0.1 to +0.1 eV for Sn, -1.2 to -0.3 eV for Ti, -1.1 to -0.3 eV for Cr, +0.3 to +0.4 eV for Fe and +0.2 to +0.9 eV for Co (at most 0.3%), and no other element was tested. A distance between such a line and another element's has that error too, and shifts between like compounds should be surer. On the molecules by which we chose the PAW files, r²SCAN's shifts differed on average from those of all-electron PySCF, whose whole core relaxes, by 0.05 eV for Zr (2%; 4 molecules; 0.05 eV in the final-state part alone), 0.09 eV for Cl (3%; 7 molecules; 0.03 eV in the final-state part alone) and 0.18 eV for Si (7%; 6 molecules; 0.11 eV in the final-state part alone). In tests on a few insulators and semiconductors, a line moved by 0.03 eV on average and 0.16 at most with the holes twice as far apart, at the same coverage (21 holes, in PBEsol); by 0.03 eV on average and 0.10 at most with a thicker slab (9 holes, in PBEsol); by 0.01 eV on average and 0.08 at most with a finer k-mesh (15 holes, in PBEsol); by 0.03 eV on average and 0.13 at most with a cutoff of 600 eV and exact projectors (9 holes, in r²SCAN). No shift of a surface species from a free molecule was checked against measurements, and such a one also has the error of the face's vacuum level. The lines are for this coverage, and include the field of the species in the other cells. In three PBEsol tests outside metals, a quarter of the coverage moved a line by 0.14 to 0.37 eV, or 14 to 27% of the species' change to the vacuum level. A line also depends on its structure: bonds 0.02 Å shorter moved one molecule's Hf 4f by 0.22 eV.", "doubts_on_the_structure": ["It counts as whole, but has 2 Zr–Cl bonds stretched by over 18%, and so has gone part of the way to a reaction."], "substrate": {"about": "Its own lines are of a hole on one atom near the clean slab's middle, which is only 4 Å under its outermost atoms, moved by their initial-state shifts to the mean of that element's atoms there.", "binding_energy_eV": {"Si 2p3/2": {"r²SCAN": 104.24, "HSE06": 104.29, "PBEsol": 104.34}}, "standard_deviation_of_those_atoms'_levels_in_r²SCAN_eV": {"Si": 0.17}, "electronic_permittivity_in_the_slab's_middle_in_r²SCAN": 12.6, "change_of_the_vacuum_level_from_the_clean_face's_in_r²SCAN_eV": 0.49}, "lines": [{"line": "Zr 3d5/2", "atom": "Zr1", "which_is": "Zr in ZrCl4, bonded to 4 Cl, and to 2 Si of the surface", "atoms_like_it_with_itself": 1, "bond_lengths_ang": {"Cl": [2.36, 2.36, 2.76, 2.78], "surface Si": [2.74, 2.75]}, "height_over_the_clean_face's_outermost_heavy_atom_ang": 2.0, "doubt": "Its energy was slow to settle, probably as electrons drifted into a level that the hole pulls down. So every functional's value may include some or all of that transfer, and a measured line may be split, or lie higher. ", "binding_energy_eV": {"r²SCAN": 185.88, "HSE06": 185.76, "PBEsol": 185.56}, "shifts": [{"from": "free ZrCl4's Zr bonded to 4 Cl", "eV": {"r²SCAN": -3.47, "HSE06": -3.59, "PBEsol": -3.4}, "initial-state_part_in_r²SCAN_eV": -0.65, "final-state_part_in_r²SCAN_eV": -2.82}], "in_r²SCAN": {"bader_charge_without_and_with_the_hole_e": [2.03, 1.71], "species'_gain_of_bader_electrons_with_the_hole": 0.88, "correction_for_the_hole's_images_already_included_eV": 2.58}}, {"line": "Cl 2p3/2", "atom": "Cl2", "which_is": "Cl in ZrCl4, bonded to Zr, and to Si of the surface", "atoms_like_it_with_itself": 2, "bond_lengths_ang": {"Zr": [2.76], "surface Si": [2.18]}, "height_over_the_clean_face's_outermost_heavy_atom_ang": 1.7, "binding_energy_eV": {"r²SCAN": 204.78, "HSE06": 204.77, "PBEsol": 204.67}, "shifts": [{"from": "free ZrCl4's Cl bonded to Zr", "eV": {"r²SCAN": -1.21, "HSE06": -1.26, "PBEsol": -1.34}, "initial-state_part_in_r²SCAN_eV": 0.79, "final-state_part_in_r²SCAN_eV": -2.0}], "in_r²SCAN": {"bader_charge_without_and_with_the_hole_e": [-0.74, -0.06], "species'_gain_of_bader_electrons_with_the_hole": 0.26, "range_of_the_like_atoms'_initial-state_shifts_from_this_one_eV": [0.0, 0.05], "correction_for_the_hole's_images_already_included_eV": 2.64}}, {"line": "Cl 2p3/2", "atom": "Cl3", "which_is": "Cl in ZrCl4, bonded to Zr", "atoms_like_it_with_itself": 2, "bond_lengths_ang": {"Zr": [2.36]}, "height_over_the_clean_face's_outermost_heavy_atom_ang": 3.4, "binding_energy_eV": {"r²SCAN": 203.14, "HSE06": 203.1, "PBEsol": 203.18}, "shifts": [{"from": "free ZrCl4's Cl bonded to Zr", "eV": {"r²SCAN": -2.86, "HSE06": -2.93, "PBEsol": -2.83}, "initial-state_part_in_r²SCAN_eV": -1.01, "final-state_part_in_r²SCAN_eV": -1.85}], "in_r²SCAN": {"bader_charge_without_and_with_the_hole_e": [-0.59, 0.06], "species'_gain_of_bader_electrons_with_the_hole": 0.41, "correction_for_the_hole's_images_already_included_eV": 2.95}}, {"line": "Si 2p3/2", "atom": "Si4", "which_is": "surface Si bonded to 3 Si, and to Cl of the species", "atoms_like_it_with_itself": 2, "bond_lengths_ang": {"Si": [2.33, 2.36, 2.39], "species Cl": [2.18]}, "height_over_the_clean_face's_outermost_heavy_atom_ang": -0.4, "binding_energy_eV": {"r²SCAN": 105.26, "HSE06": 105.38, "PBEsol": 105.24}, "shifts": [{"from": "the substrate's own line", "eV": {"r²SCAN": 1.02, "HSE06": 1.08, "PBEsol": 0.9}, "initial-state_part_in_r²SCAN_eV": 0.89, "final-state_part_in_r²SCAN_eV": 0.13}], "in_r²SCAN": {"bader_charge_without_and_with_the_hole_e": [0.28, -0.69], "range_of_the_like_atoms'_initial-state_shifts_from_this_one_eV": [0.0, 0.11], "correction_for_the_hole's_images_already_included_eV": 2.45}}, {"line": "Si 2p3/2", "atom": "Si5", "which_is": "surface Si bonded to 3 Si, and to Zr of the species", "atoms_like_it_with_itself": 2, "bond_lengths_ang": {"Si": [2.35, 2.37, 2.43], "species Zr": [2.74]}, "height_over_the_clean_face's_outermost_heavy_atom_ang": -0.2, "binding_energy_eV": {"r²SCAN": 103.52, "HSE06": 103.56, "PBEsol": 103.71}, "shifts": [{"from": "the substrate's own line", "eV": {"r²SCAN": -0.73, "HSE06": -0.73, "PBEsol": -0.63}, "initial-state_part_in_r²SCAN_eV": -0.6, "final-state_part_in_r²SCAN_eV": -0.13}], "in_r²SCAN": {"bader_charge_without_and_with_the_hole_e": [-0.17, -1.28], "range_of_the_like_atoms'_initial-state_shifts_from_this_one_eV": [0.0, 0.05], "correction_for_the_hole's_images_already_included_eV": 2.48}}], "agreement_of_the_functionals": {"shifts_whose_sign_they_agree_on": 5, "shifts_whose_sign_they_disagree_on": 0, "their_mean_span": "0.14 eV, or 7% of the shifts' mean size"}, "clean_face's_top_atoms'_binding_energies_in_r²SCAN_eV": ["Si bonded to 3 Si, 0.0 Å deep: 103.74", "Si bonded to 4 Si, 1.5 Å deep: 104.27", "Si bonded to 3 Si, 0.7 Å deep: 104.46"], "structure": {"about": "In Å, with z along the outward normal. The atoms with lines are numbered, and the rest of the species and the slab's nearest atoms follow.", "cell_ang": [[10.872, 0.0, 0.0], [0.0, 10.872, 0.0], [0.0, 0.0, 23.0]], "atoms": ["Zr1 0.00 0.00 0.00", "Cl2 -0.32 -2.73 -0.31", "Cl3 -0.76 1.70 1.44", "Si4 -0.91 -2.71 -2.41", "Si5 0.02 1.67 -2.17", "Cl 1.74 -0.60 1.47", "Cl -2.73 -0.42 -0.33", "Si -2.59 -1.00 -2.42", "Si 0.88 -1.77 -3.56", "Si -1.68 0.83 -3.55", "Si -1.94 -4.60 -3.39", "Si 1.02 3.46 -3.37", "Si 1.71 -0.07 -2.16", "Si -3.11 -3.22 -4.92", "Si -0.44 -0.51 -5.02", "Si 2.25 2.22 -4.92"]}, "run_times": ["the ground state of a slab in VASP, in PBEsol and then r²SCAN, with its answer to a field (77 atoms): 451 s on 16 vCPUs (AMD EPYC).", "the ground state of a slab in VASP, in PBEsol and then r²SCAN and then HSE06 (77 atoms): 605 s on 16 vCPUs (AMD EPYC).", "a core hole of a slab in VASP, in PBEsol and then r²SCAN, 5 runs (77 atoms): 224 to 343 s each on 16 vCPUs (AMD EPYC, Intel Xeon).", "a core hole of a slab in VASP, in PBEsol and then r²SCAN and then HSE06, 5 runs (77 atoms): 302 to 578 s each on 16 vCPUs (AMD EPYC, Intel Xeon)."]}